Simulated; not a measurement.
{"formula": "Cs2SrZn2S4", "space_group": "C2/m", "property": "band gap", "method": {"name": "HSE06, without phonons or spin–orbit coupling, but for the values that name the coupling", "program": "dft", "known_error": "In our tests on 150 semiconductors to which it gave 1 to 4 eV, HSE06 missed the measured gap by 0.3 eV on average, and was up to about 1 eV too narrow in ionic ones."}, "structure": {"cell": {"a": 15.787, "b": 4.088, "c": 8.125, "beta": 109.64}, "sites": [["Cs", "4i", 0.1311, 0, 0.5403], ["Sr", "2a", 0, 0, 0], ["Zn", "4i", 0.3279, 0, 0.0321], ["S", "4i", 0.2053, 0, 0.145], ["S", "4i", 0.4689, 0, 0.2315]], "relaxed_in": "r²SCAN+rVV10", "starting_structure": "a calculated one from the Alexandria database"}, "values": {"band_gap_eV": 3.49, "gap_type": "direct", "valence_top_at": "Γ", "conduction_bottom_at": "Γ", "least_direct_gap_eV": 3.49, "band_gap_with_spin_orbit_eV": 3.48}, "ground_state": {"method": "r²SCAN+rVV10", "program": "dft", "energy_above_hull_meV_per_atom": 16, "band_gap_eV": 2.86, "magnetic_order": "none"}, "notes_on_the_results": {"notes": ["The gap with spin–orbit coupling is HSE06's, less the 0.01 eV that the coupling takes from the gap in r²SCAN on this structure."]}, "run_times": {"this_property": ["HSE06 single point with band energies (9 atoms, 36 k-points, bands at 4 k-points): 14 s on 16 vCPUs (Intel Xeon).", "r²SCAN single point, 2 runs (9 atoms): 9 s (36 k-points) and 19 s (160 k-points) on 4 vCPUs (Intel Xeon).", "r²SCAN single point with band energies, 2 runs (9 atoms, 36 k-points): 8 s (bands at 5 k-points) and 32 s (bands at 85 k-points) on 4 vCPUs (Intel Xeon).", "r²SCAN+SOC single point with band energies (9 atoms, 36 k-points, with a search for the band edges over many further k-points): 17 s on 16 vCPUs (Intel Xeon).", "Together these used 13 vCPU-minutes.", "Of these, the runs added for a study of the band edges with spin–orbit coupling (methods run: r²SCAN, r²SCAN+SOC) used 9.1 vCPU-minutes.", "A calculation may also rest on runs that weren't added for it."]}}